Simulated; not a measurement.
{"formula": "SrCaAu2As2", "space_group": "P-3m1", "property": "optical response and colour of a metal", "method": {"name": "r²SCAN", "program": "dft", "known_error": "In our tests on 21 metals, its reflectance near 633 nm missed the measured one by 4 percentage points in the median, but by 19 to 28 in copper, TiN and AuAl₂, and in an earlier test by 38 in VN."}, "notes": ["The spectrum is that of independent particles, without local fields or spin–orbit coupling. The free electrons' damping isn't calculated, but taken as 0.1 eV. The transitions between bands are smeared by 0.1 eV, and their lifetimes, which would smooth peaks and dips, are left out.", "A reflectance is a flat surface's at normal incidence, and the colour is that of its mirror reflection in daylight. They and ε are means over polarisations. The film is free-standing and has that mean ε, and the sunlight is AM1.5G. The sphere is far smaller than the wavelength, and a value for a range is a mean over photon energy.", "r²SCAN puts the filled d bands of Au too high, so any transitions from them begin too low, in a true metal by some tenths of an eV."], "caution": "Some of these results are doubtful; see the notes after them.", "structure": {"cell": {"a": 4.449, "c": 8.232}, "sites": [["Sr", "1a", 0, 0, 0], ["Ca", "1b", 0, 0, 0.5], ["Au", "2d", "1/3", "2/3", 0.2674], ["As", "2d", "1/3", "2/3", 0.7426]], "relaxed_in": "r²SCAN", "starting_structure": "a calculated one from the Open Quantum Materials Database"}, "values": {"unscreened_plasma_energy_of_free_electrons_eV": null, "polarisation_of_plasmon_and_onset": "none, as they are those of the mean ε", "lowest_plasmon_eV": null, "interband_onset_eV": null, "reflectance_percent": {"450 nm": 45, "550 nm": 46, "633 nm": 44, "650 nm": 43}, "permittivity_at_633_nm": {"ε1": 18, "ε2": 13}, "interband_ε2": {"0.5 eV": 8.8, "0.75 eV": 10, "1 eV": 9.9, "1.25 eV": 7.9, "1.5 eV": 6.2, "2 eV": 14, "3 eV": 15, "5 eV": 6.2}, "colour_CIELAB": {"L*": 73, "a*": -2, "b*": 0, "C*": 2}, "sunlight_absorbed_by_an_opaque_piece_percent": 59, "daylight_through_a_10_nm_film_percent": 25, "width_of_hyperbolic_range_eV": 0.0, "absorption_of_a_small_sphere_in_water_um2_per_um3": {"400 to 700 nm": 11, "700 to 1350 nm": 3.0}, "mean_interband_ε2_from_800_to_2500_nm": 8.9}, "ground_state": {"method": "r²SCAN", "program": "dft", "energy_above_hull_meV_per_atom": 0, "magnetic_order": "none"}, "notes_on_the_results": {"notes": ["In this method it is a semimetal, whose few free carriers depend on how the Fermi level is smeared. Their plasma energy comes out about 1.4 eV (1.7 across c and 0.4 along c), which is too rough to count as a value, and the plasmon gets none either.", "Up to 8 eV, the mean ε₂ of the transitions between bands has local peaks of 10 at 0.8 eV and 18 at 2.4 eV. It is already over 1 at 0.3 eV, the lowest energy that is looked at, so no onset is given.", "At 633 nm, depending on the polarisation, it reflects 43% across c and 47% along c, a contrast of 4 points.", "The absorption of a small sphere of it in water has no strong, clear peak between 0.5 and 5 eV, but rises to 57 μm² per μm³ by 5 eV. The sphere's plasmon needs ε₁ near −3.5 and a small ε₂.", "From 4.32 eV to 7.92 eV, ε₁ is negative for one polarisation and positive for another, and that is the widest of several such stretches. But to count as hyperbolic it has to be larger in size than ε₂ in both, and no such range is 0.05 eV wide. Within that stretch it comes nearest at 5.00 eV, where ε is −2.3 + 7.4i across c and 4.2 + 4.0i along c."]}, "run_times": {"this_property": ["r²SCAN single point with independent-particle optics (6 atoms, 576 k-points, 50 empty bands): 16 min on 4 vCPUs (AMD EPYC)."]}}